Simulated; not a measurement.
{"material": "Fd-3m LuRh₂(111) on P6/mmm ZrB₂(10-11)", "family": "joints between two conductors", "design": {"substrate": "ZrB2", "film": "LuRh2", "fit": 1}, "method": "One abrupt interface between two stoichiometric slabs in vacuum, at 0 K, with the film strained to the substrate. Each crystal was relaxed beforehand in r²SCAN+rVV10 in VASP. The learned potential PET-MAD ranked its faces and endings, and with D3 chose the arrangement, and but for a ferromagnet set the film's thinning and inner displacements and each slab's far face, which DFT holds as they are. r²SCAN+rVV10 in our DFT code (PAW, 480 eV, dipole correction) relaxed up to 6 Å on each side of the interface, and the same atoms of each slab alone, for up to three pairs of endings. The values are those of the pair with the highest work of separation less what its two cuts cost in the potential.", "check_against_measurements": {"summary": "The works were compared with published values for 30 pairs. The 6 pairs of solid elements, whose values rest on estimated surface energies, were 0.27 J/m² off (root mean square), but the 24 of a metal on a carbide, nitride or boride, mostly measured as liquid drops and then raised by 28% (the median by which the solid metals' calculated surface energies exceed their liquids' measured surface tensions), were 1.3 J/m² too high on average, and their differences hardly beat predicting none (1.15 against 1.26 J/m²). The work functions of 41 faces, nearly all of elements, were 0.31 eV off, and 0.11 eV too low on average. Works between other compounds, and the distance, are unchecked. About a fifth of the library was added after this comparison: most of its magnets, ordered alloys and semimetals, every crystal of over 24 atoms, and those with Pr, Nd or a noble gas.", "properties": {"work of separation": {"bar": "missed, with an error in a change of 1.18 J/m², against a bar of 0.45 and 1.44 for predicting no change", "least_change_taken_as_resolved": "1.45 J/m²"}, "contact potential": {"bar": "missed, with an error in a change of 0.41 eV, against a bar of 0.30 and 0.82 for predicting no change", "least_change_taken_as_resolved": "0.45 eV"}}}, "known_limit": "Where our DFT code holds a lanthanide's 4f shell in the core, it uses pslibrary's PAW files with an added f projector. That projector was set by agreement with VASP, so a repeat in VASP isn't wholly independent. Where a line on other endings gives only their values, their warnings weren't printed. Such an ending may have a field, charge in its bands, next to no gap or rearranged atoms, as about half of those in a test of junctions did.", "warnings": ["The 4f electrons of Lu are held in the core, as for a trivalent atom.", "Nothing tests whether the two crystals would react, or whether this interface could be grown. Other faces, endings or oxygen contents can give very different values."], "substrate": {"formula": "ZrB2", "space_group": "P6/mmm", "lattice_lengths_A": [3.165, 3.165, 3.547], "face": "(10-11)", "cells_in_the_ending": 1, "outer_planes_before_relaxing": "B, Zr at 0.4 Å, B at 0.7 Å, B at 2.2 Å", "bare_work_function_eV": 4.14}, "film": {"formula": "LuRh2", "space_group": "Fd-3m", "lattice_lengths_A": [7.389, 7.389, 7.389], "face": "(111)", "cells_in_the_ending": 1, "outer_planes_before_relaxing": "Rh₃, Lu at 1.6 Å, Rh at 2.1 Å, Lu at 2.7 Å", "bare_work_function_eV": 5.24}, "fit": "3 cells of LuRh₂(111) on 5 of ZrB₂(10-11), with [11-2] along [10-1-2], in 70.9 Å² and 144 atoms; the film is strained by +0.9% and −0.9% in the plane and +0.2% along its normal", "values": {"work_of_separation_J_per_m2": 4.23, "shortest_distance_across_A": 2.12, "contact_potential_eV": 1.1}, "standard_errors": {}, "definitions": {"work_of_separation_J_per_m2": "The energy to part the interface into two relaxed slabs, with the film still strained.", "shortest_distance_across_A": "The shortest distance between an atom of the substrate and one of the film.", "contact_potential_eV": "The film's work function less the substrate's, on the bare faces that join."}, "search": ["the learned potential PET-MAD, with D3's dispersion, relaxed 48 placings of 3 pairs of endings, and has a work of separation of 4.76 J/m² for this one", "ZrB₂ ends, before relaxing and in one cell of its face, in B, Zr at 0.4 Å, B at 0.7 Å, B at 2.2 Å", "LuRh₂ ends, before relaxing and in one cell of its face, in Rh₃, Lu at 1.6 Å, Rh at 2.1 Å, Lu at 2.7 Å"], "other_endings": ["in the same DFT with LuRh₂ ending in Lu, Rh at 0.5 Å, Lu at 1.1 Å, Rh₃ at 2.7 Å, which ranks 0.58 J/m² behind: contact potential −0.31 eV and work of separation 3.65 J/m²"], "bonding": "shortest distance across 2.12 Å (Rh–B, the film's atom first); contacts within 1.17 times their covalent radii and 0.7 Å of both atoms' shortest: Rh–B 21.1 per nm² at 2.12–2.59 Å, Rh–Zr 14.1 per nm² at 2.55–2.87 Å, Lu–Zr 1.4 per nm² at 3.52 Å", "structure": {"cell_A": [[0.0, 8.965, 0.0], [-7.911, -4.483, 0.0], [0.0, 0.0, 38.4]], "symbols": "B Zr B B Zr B B Zr B B Zr B B Zr B B Zr B B Zr B B Zr B B Zr B B Zr B B Zr B B Zr B B Zr B B Zr B B Zr B B Zr B B Zr B B Zr B B Zr B B Zr B B Zr B B Zr B B Zr B B Zr B B Zr B B Zr B B Zr B B Zr B B Zr B B Zr B Lu Rh Lu Rh Rh Rh Lu Rh Lu Rh Rh Rh Lu Rh Lu Rh Rh Rh Lu Rh Lu Rh Rh Rh Lu Rh Lu Rh Rh Rh Lu Rh Lu Rh Rh Rh Lu Rh Lu Rh Rh Rh Lu Rh Lu Rh Rh Rh Lu Rh Lu Rh Rh Rh", "substrate_atoms": 90, "positions_from_the_learned_potential_A": [[-6.33, 2.47, 7.13], [-4.75, 0.57, 7.37], [-4.75, 3.08, 7.6], [-4.75, 4.23, 9.15], [-6.33, 2.26, 9.55], [-4.75, 0.31, 9.86], [-4.75, 1.42, 11.33], [-4.75, 3.95, 11.68], [-6.33, 1.98, 12.04], [-6.33, 3.09, 13.49], [-4.75, 1.13, 13.84], [-4.75, 3.65, 14.2], [-6.33, 0.29, 15.66], [-6.33, 2.8, 16.02], [-4.75, 0.83, 16.35], [-4.73, 1.97, 17.79], [-6.3, 0.03, 18.21], [-6.26, 2.54, 18.48], [-3.16, 2.47, 7.13], [-1.58, 0.57, 7.37], [-1.58, 3.08, 7.6], [-1.58, 4.23, 9.15], [-3.16, 2.26, 9.55], [-1.58, 0.31, 9.86], [-1.58, 1.42, 11.33], [-1.58, 3.95, 11.68], [-3.16, 1.98, 12.04], [-3.16, 3.09, 13.49], [-1.58, 1.12, 13.84], [-1.58, 3.65, 14.21], [-3.16, 0.28, 15.62], [-3.16, 2.8, 16.0], [-1.56, 0.82, 16.35], [-1.57, 1.98, 17.73], [-3.17, 0.03, 18.09], [-3.11, 2.52, 18.42], [-4.75, -2.01, 7.13], [-3.16, 5.05, 7.37], [-3.16, -1.4, 7.6], [-3.16, -0.26, 9.15], [-4.75, -2.22, 9.55], [-3.16, 4.79, 9.86], [-3.16, 5.9, 11.33], [-3.16, -0.53, 11.68], [-4.75, -2.51, 12.04], [-4.75, -1.39, 13.49], [-3.16, 5.61, 13.84], [-3.16, -0.84, 14.2], [-4.75, 4.76, 15.63], [-4.76, -1.69, 16.0], [-3.16, 5.31, 16.36], [-3.19, 6.45, 17.8], [-4.74, 4.51, 18.09], [-4.8, -1.96, 18.42], [-7.91, -2.01, 7.13], [-6.33, 5.05, 7.37], [-6.33, -1.4, 7.6], [-6.33, -0.26, 9.15], [-0.0, 2.26, 9.55], [-6.33, 4.79, 9.86], [-6.33, -3.06, 11.33], [-6.33, -0.53, 11.68], [-7.91, -2.51, 12.04], [-0.0, 3.09, 13.49], [-6.33, -3.36, 13.84], [-6.33, -0.83, 14.21], [-7.91, -4.22, 15.65], [-0.0, 2.81, 16.0], [-6.35, 5.31, 16.35], [-6.35, -2.51, 17.73], [-0.0, 8.96, 18.27], [-0.01, 2.56, 18.48], [-1.58, 6.95, 7.13], [-7.91, 0.57, 7.37], [-7.91, 3.08, 7.6], [-7.91, 4.23, 9.15], [-1.58, 6.75, 9.55], [-0.0, 4.79, 9.86], [-7.91, 1.42, 11.33], [-7.91, 3.95, 11.68], [-1.58, 6.46, 12.04], [-1.58, 7.58, 13.49], [-7.91, 1.13, 13.85], [-0.0, 8.12, 14.21], [-1.58, 4.77, 15.66], [-1.58, 7.28, 16.03], [-7.91, 0.84, 16.41], [-7.91, 1.99, 17.87], [-1.61, 4.51, 18.21], [-1.65, 7.02, 18.49], [-0.01, 8.55, 31.27], [-0.02, 2.56, 30.98], [-5.29, 5.53, 30.17], [-1.34, 7.77, 28.78], [-0.01, 1.07, 28.79], [-6.59, 3.29, 28.78], [-5.28, 5.54, 27.08], [-0.01, 8.53, 26.66], [-0.01, 2.53, 26.1], [-6.61, 4.78, 24.46], [-5.28, -1.94, 24.5], [-1.33, 0.29, 24.46], [-0.01, 2.53, 22.9], [-5.27, 5.61, 22.3], [-0.01, 8.53, 21.79], [-3.84, 6.17, 20.11], [-5.51, 3.91, 20.42], [-6.49, -2.69, 19.92], [-2.65, 4.07, 31.27], [-2.65, 7.05, 30.98], [-0.01, 5.53, 30.17], [-3.98, 3.29, 28.78], [-2.65, 5.55, 28.79], [-1.32, 3.29, 28.78], [-0.01, 5.54, 27.08], [-2.65, 4.05, 26.66], [-2.65, 7.02, 26.1], [-1.35, 4.77, 24.56], [-0.01, 7.02, 24.51], [-3.97, 4.76, 24.45], [-2.64, 6.95, 22.93], [-0.01, 5.37, 22.48], [-2.73, 3.93, 21.59], [-6.67, 1.68, 20.4], [-0.01, 3.9, 20.4], [-1.3, 6.15, 20.44], [-5.29, -0.41, 31.27], [-5.29, 2.56, 30.98], [-2.65, 1.05, 30.17], [-6.62, -1.19, 28.78], [-5.29, 1.07, 28.79], [-3.95, -1.19, 28.78], [-2.65, 1.06, 27.08], [-5.29, -0.44, 26.66], [-5.28, 2.53, 26.1], [-3.97, 0.29, 24.45], [-2.65, 2.54, 24.49], [-6.59, 0.28, 24.57], [-5.31, 2.46, 22.92], [-2.68, 1.13, 22.3], [-5.21, -0.54, 21.57], [-1.45, 1.8, 19.92], [-2.42, -0.57, 20.42], [-4.11, 1.69, 20.09]], "relaxed_positions_A": [[-6.33, 2.47, 7.13], [-4.75, 0.57, 7.37], [-4.75, 3.08, 7.6], [-4.75, 4.23, 9.15], [-6.33, 2.26, 9.55], [-4.75, 0.31, 9.86], [-4.75, 1.42, 11.33], [-4.75, 3.95, 11.68], [-6.33, 1.98, 12.04], [-6.33, 3.09, 13.49], [-4.75, 1.13, 13.84], [-4.75, 3.65, 14.2], [-6.33, 0.29, 15.67], [-6.33, 2.8, 16.03], [-4.74, 0.85, 16.36], [-4.73, 1.99, 17.81], [-6.3, 0.05, 18.23], [-6.28, 2.55, 18.49], [-3.16, 2.47, 7.13], [-1.58, 0.57, 7.37], [-1.58, 3.08, 7.6], [-1.58, 4.23, 9.15], [-3.16, 2.26, 9.55], [-1.58, 0.31, 9.86], [-1.58, 1.42, 11.33], [-1.58, 3.95, 11.68], [-3.16, 1.98, 12.04], [-3.16, 3.09, 13.49], [-1.58, 1.13, 13.84], [-1.58, 3.66, 14.21], [-3.17, 0.28, 15.64], [-3.16, 2.8, 16.02], [-1.56, 0.84, 16.36], [-1.57, 2.01, 17.75], [-3.16, 0.04, 18.12], [-3.11, 2.55, 18.44], [-4.75, -2.01, 7.13], [-3.16, 5.05, 7.37], [-3.16, -1.4, 7.6], [-3.16, -0.26, 9.15], [-4.75, -2.22, 9.55], [-3.16, 4.79, 9.86], [-3.16, 5.9, 11.33], [-3.16, -0.53, 11.68], [-4.75, -2.51, 12.04], [-4.75, -1.39, 13.49], [-3.16, 5.61, 13.84], [-3.16, -0.83, 14.2], [-4.75, 4.76, 15.64], [-4.75, -1.68, 16.01], [-3.16, 5.33, 16.36], [-3.18, 6.47, 17.81], [-4.76, 4.52, 18.12], [-4.8, -1.93, 18.43], [-7.91, -2.01, 7.13], [-6.33, 5.05, 7.37], [-6.33, -1.4, 7.6], [-6.33, -0.26, 9.15], [-0.0, 2.26, 9.55], [-6.33, 4.79, 9.86], [-6.33, -3.06, 11.33], [-6.33, -0.53, 11.68], [-7.91, -2.51, 12.04], [0.0, 3.09, 13.49], [-6.33, -3.35, 13.84], [-6.33, -0.82, 14.21], [-7.91, -4.21, 15.67], [0.0, 2.81, 16.03], [-6.35, 5.33, 16.36], [-6.35, -2.48, 17.75], [-0.0, 8.99, 18.26], [0.0, 2.57, 18.51], [-1.58, 6.95, 7.13], [-7.91, 0.57, 7.37], [-7.91, 3.08, 7.6], [-7.91, 4.23, 9.15], [-1.58, 6.75, 9.55], [-0.0, 4.79, 9.86], [-7.91, 1.42, 11.33], [-7.91, 3.95, 11.68], [-1.58, 6.46, 12.04], [-1.58, 7.58, 13.49], [-7.91, 1.13, 13.85], [0.0, 8.13, 14.21], [-1.58, 4.78, 15.67], [-1.58, 7.29, 16.03], [-7.91, 0.85, 16.41], [-7.91, 2.02, 17.84], [-1.61, 4.53, 18.24], [-1.63, 7.03, 18.5], [-0.01, 8.61, 31.28], [-0.01, 2.62, 30.98], [-5.28, 5.59, 30.18], [-1.34, 7.82, 28.79], [-0.01, 1.12, 28.8], [-6.58, 3.34, 28.79], [-5.28, 5.59, 27.08], [-0.01, 8.58, 26.67], [-0.0, 2.59, 26.11], [-6.59, 4.82, 24.49], [-5.27, -1.89, 24.53], [-1.31, 0.32, 24.46], [0.0, 2.57, 22.89], [-5.26, 5.65, 22.37], [0.0, 8.59, 21.76], [-3.83, 6.19, 20.11], [-5.42, 3.91, 20.51], [-6.48, -2.7, 20.0], [-2.65, 4.12, 31.28], [-2.65, 7.1, 30.98], [-0.01, 5.59, 30.18], [-3.97, 3.34, 28.79], [-2.64, 5.6, 28.8], [-1.31, 3.34, 28.79], [-0.0, 5.59, 27.08], [-2.64, 4.1, 26.67], [-2.64, 7.07, 26.11], [-1.33, 4.81, 24.6], [0.01, 7.07, 24.53], [-3.95, 4.8, 24.48], [-2.63, 6.98, 22.94], [-0.01, 5.43, 22.54], [-2.72, 3.96, 21.58], [-6.68, 1.74, 20.43], [0.01, 3.93, 20.46], [-1.28, 6.17, 20.46], [-5.28, -0.36, 31.28], [-5.29, 2.62, 30.98], [-2.64, 1.1, 30.18], [-6.61, -1.14, 28.79], [-5.28, 1.12, 28.8], [-3.95, -1.14, 28.79], [-2.64, 1.11, 27.08], [-5.28, -0.38, 26.67], [-5.28, 2.59, 26.11], [-3.96, 0.33, 24.5], [-2.63, 2.59, 24.53], [-6.57, 0.32, 24.58], [-5.29, 2.49, 22.94], [-2.66, 1.17, 22.37], [-5.2, -0.52, 21.56], [-1.45, 1.81, 19.99], [-2.46, -0.56, 20.5], [-4.09, 1.68, 20.12]], "largest_force_eV_per_A": 0.039}, "run_times": ["structure search with the learned potential PET-MAD and D3 (144 atoms): 308 s on 16 vCPUs (AMD EPYC).", "r²SCAN+rVV10 relaxation of a slab in our DFT code, 4 runs (54 to 144 atoms): 81 to 1,084 s each on 16 vCPUs (AMD EPYC, Intel Xeon).", "r²SCAN+rVV10 single point of a slab in our DFT code, 4 runs (54 to 144 atoms): 153 to 1,058 s each on 16 vCPUs (AMD EPYC, Intel Xeon).", "r²SCAN+rVV10 relaxation of a slab in our DFT code (90 atoms): 73 s on 16 vCPUs (AMD EPYC).", "r²SCAN+rVV10 single point of a slab in our DFT code (90 atoms): 66 s on 16 vCPUs (AMD EPYC)."]}